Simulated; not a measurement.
{"formula": "Na3Ca2TaO6", "space_group": "C2/m", "property": "electric field gradients and quadrupole couplings", "method": {"name": "r²SCAN", "program": "dft", "known_error": "In our tests on 74 crystals, 83 quadrupole couplings of various elements lay typically 10% from the measured ones, and within 25% four times in five, though small ones can be far off."}, "notes": ["The gradients are for atoms at rest. Vzz is the tensor's principal value of largest size. A coupling is the size of eQVzz/h, for the isotope's tabulated quadrupole moment Q (Stone, IAEA, INDC(NDS)-0833, 2021). A site's number counts its element's sites in the structure's order.", "Spin–orbit coupling is left out, which can move the gradients at and beside Ta. In our tests it moved some heavy elements' by next to nothing, and Bi's in Bi₂Se₃ by over half.", "The remaining notes are on the crystal's structure and ground state.", "In a wide-gap oxide of Ti, V, Nb, Ta, Mo or W, the gap in r²SCAN is typically 0 to 15% below the measured edge of absorption, by our tests."], "caution": "Some of these results are doubtful; see the notes after them.", "values": {"sites": {"Na1": {"Vzz_1e21_V_per_m2": 1.62, "asymmetry": 0.96, "Vzz_axis": "at 88° to its shortest bond (to O)", "isotope": "23Na", "quadrupole_coupling_size_MHz": 4.06, "highest_NQR_line_MHz": 2.32}, "Na2": {"Vzz_1e21_V_per_m2": -1.02, "asymmetry": 0.18, "Vzz_axis": "at 67° to its shortest bond (to O)", "isotope": "23Na", "quadrupole_coupling_size_MHz": 2.58, "highest_NQR_line_MHz": 1.3}, "Ca": {"Vzz_1e21_V_per_m2": 2.89, "asymmetry": 0.19, "isotope": "43Ca", "quadrupole_coupling_size_MHz": 2.85, "highest_NQR_line_MHz": 0.609}, "Ta": {"Vzz_1e21_V_per_m2": -5.54, "asymmetry": 0.99, "isotope": "181Ta", "quadrupole_coupling_size_MHz": 425, "highest_NQR_line_MHz": 81.4}, "O1": {"Vzz_1e21_V_per_m2": 1.09, "asymmetry": 0.45, "isotope": "17O", "quadrupole_coupling_size_MHz": 0.677, "highest_NQR_line_MHz": 0.196}, "O2": {"Vzz_1e21_V_per_m2": 1.43, "asymmetry": 0.12, "isotope": "17O", "quadrupole_coupling_size_MHz": 0.885, "highest_NQR_line_MHz": 0.265}}}, "structure": {"cell": {"a": 5.724, "b": 9.915, "c": 5.749, "beta": 109.67}, "sites": [["Na", "2a", 0, 0, 0], ["Na", "4g", 0, 0.3374, 0], ["Ca", "4h", 0, 0.1668, 0.5], ["Ta", "2d", 0, 0.5, 0.5], ["O", "4i", 0.2773, 0, 0.7057], ["O", "8j", 0.2161, 0.3541, 0.712]], "relaxed_in": "r²SCAN", "starting_structure": "a calculated one from the Alexandria database"}, "ground_state": {"method": "r²SCAN", "program": "dft", "energy_above_hull_meV_per_atom": 8, "magnetic_order": "none"}, "notes_on_the_results": {"notes": ["Where the asymmetry is near 1, Vzz's sign and axis say little.", "The remaining notes are on the crystal's structure and ground state.", "The crystal lies 8 meV per atom above another structure of this formula, a measured one (COD 2011430) in space group Fddd."]}, "run_times": {"this_property": ["r²SCAN single point with electric field gradients (12 atoms, 294 k-points): 23 s on 4 vCPUs (Intel Xeon)."]}}